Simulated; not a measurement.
{"formula": "Zn8GaAl6", "space_group": "P-3", "property": "Bader charges", "method": {"name": "r²SCAN, with Bader's analysis of the density", "program": "our DFT code", "known_error": "In our tests on over 100 crystals, our DFT code's and VASP's mean charges of an element differed by 0.01 e in the median, and by about 0.3 e at most, in perchlorates, where our DFT code's match a calculation with all the electrons."}, "notes": ["Sites are numbered by element in the order of the structure's list, and are given only where an element's atoms differ by 0.05 e or more.", "A Bader charge is not an oxidation state: in a salt it's usually smaller, and in an alloy it also counts how the atoms share the space.", "Our own script averages the atoms' charges, and gives any maximum of the density on a bond between two like atoms of a non-metal or metalloid to those atoms.", "Electrons between the atoms, as in an electride, count as an atom's unless the density has a maximum there."], "structure": {"cell": {"a": 7.539, "c": 4.902}, "sites": [["Zn", "2d", "1/3", "2/3", 0.3773], ["Zn", "6g", 0.0058, 0.3258, 0.5817], ["Ga", "1a", 0, 0, 0], ["Al", "6g", 0.1343, 0.6991, 0.9212]], "relaxed_in": "r²SCAN", "starting_structure": "a calculated one from the Alexandria database"}, "values": {"mean_charges_e": {"Zn": -0.43, "Ga": -0.16, "Al": 0.6}, "charges_of_unlike_sites_e": {"Zn1": -0.07, "Zn2": -0.55}, "mean_basin_volumes_Å3": {"Zn": 17.1, "Ga": 21.4, "Al": 13.9}}, "ground_state": {"method": "r²SCAN", "program": "our DFT code", "energy_above_hull_meV_per_atom": 120, "magnetic_order": "none"}, "run_times": {"this_property": ["Our DFT code, r²SCAN single point with Bader charges (15 atoms, 384 k-points): 26 s on 16 vCPUs (Intel Xeon)."]}}